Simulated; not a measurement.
{"material": "amorphous SiO₂/largely crystalline HfO₂ with an oxide layer of Rb, at 10.9×10¹⁴ cations/cm²", "family": "thinner and thicker dipole layers between amorphous silica and largely crystalline hafnia", "design": {"dopant": "Rb", "codopant": null, "share": 50, "cations": 12}, "added_cations_1e14_per_cm2": {"Rb": 10.88}, "method": "Learned potentials made this structure. NEP89 quenched the two films, and PET-MAD relaxed them, and then, with every mass set to 25 u, melted the middle of the stack at 5000 K, held it at 3200 K for 4.5 ps, cooled it to 1400 K in 9 ps and then to 100 K, and relaxed it. r²SCAN at 500 eV (PAW, Γ point, dipole correction) then relaxed it for up to 12 steps, towards 0.12 eV/Å. Atoms tagged 0 stayed where the potentials put them, and those tagged 2 moved as one body. The undoped stacks' and crystalline oxides' values were calculated beforehand in the DFT code, with the same PAW files. A threshold shift is the vacuum step of a blank, which is the same stack with a layer of HfO₂, less this stack's. The blank's layer has as many cations as this one. What HSE06 adds to the blank is taken from a blank with eight. No cell was tested for whether bonds still join the silica to the hafnia.", "check_against_measurements": "At this dose the method failed its check. With La, Al and Y, mean shifts from the blank were 0.37 V off, where predicting no shift gives 0.29, though the three came out in the measured order. From the stack with no layer, which wasn't the check's zero, they were 0.20 V off. The measured values were interpolated or scaled from other doses, and the other elements and quantities are unchecked at this one. No measured shift was compared for Rb.", "limits": "There is no silicon channel, gate metal or fixed charge, and the layer was put at the interface by hand. The potentials have no explicit long-range electrostatics. PET-MAD's energies favour large dipoles more than r²SCAN's do, so it probably exaggerates differences between layers. The slab's free faces can set its gap. The melt's height is fixed by an assumed volume for each oxide, which the added thickness mostly repeats.", "note": "This is one small glass. Its step scatters from glass to glass by 0.6 to 1.2 V, depending on the layer, so only the mean of many is a prediction. A state's shares are as the DFT code divides it among the atoms, and another division would give other shares.", "zero_of_the_shifts": "The blank only adds HfO₂ to HfO₂, which should shift nothing, yet its vacuum step lies 0.41 ± 0.05 V from that of the stack with no layer, for an unknown cause. So the zero of these shifts is unsure by about that much, and those from the blank were mostly more negative than the measured ones.", "threshold_shift_of_all_cells_V": {"mean": -2.973, "standard_error": 0.124, "cells": 98, "mean_from_the_stack_with_no_layer": -2.576}, "r2SCAN": {"vacuum_step_hafnia_less_silica_eV": 1.436, "slab_gap_eV": 2.626, "highest_filled_state_shares": {"O": 0.94, "Si": 0.0, "Hf": 0.04, "Rb": 0.02}, "lowest_empty_state_shares": {"O": 0.57, "Si": 0.16, "Hf": 0.01, "Rb": 0.27}, "threshold_shift_V": -3.314, "largest_force_left_eV_per_angstrom": 0.61, "dopants": {"Rb": {"effective_coordination_number": 4.58, "oxygen_bond_angstrom": 2.821, "share_of_its_oxygens_on_Si": 0.44, "share_of_its_oxygens_on_Hf": 0.56}}, "Si_O_Si_bridges": 46, "oxygens_on_one_Si": 4, "O_O_bonds": 0}, "structure_from_the_learned_potentials": {"cell_angstrom": [10.5, 10.5, 31.0], "elements": "O O O O O O Si O O O O Si O Si O O O O O O Si Si O O O Si O O Si Si O O Si O O O Si Si O O O Si O Si O Si O O O O O Si Si Si O O Si Si O Si O Si O Si O O O Si O O O Si O O O Hf O O O Hf Hf Hf O O O Hf Hf O O O O O O O O O O O Hf O O Hf O Hf O Hf O O Hf Hf O O Hf O O Hf Hf Hf O O O O O Hf Hf Hf O O O O O O Hf O O O Hf Hf O O Hf Hf O O Rb O Rb Rb Rb Rb O Rb Rb Rb O O O Rb Rb O Rb Rb", "tags": "100011010110110101000100011010111101001101001011100110001101101100100010121122221211212212122221111112212112212121122112222121111212211211122212111111111111111111", "positions_angstrom": [[0.159, 4.882, 12.636], [0.661, 9.747, 8.243], [6.392, 0.08, 5.978], [7.056, 6.276, 7.868], [9.563, 1.247, 11.85], [7.3, 2.683, 11.458], [3.548, 4.322, 8.49], [1.415, 0.948, 13.146], [1.014, 5.761, 5.62], [1.987, 8.065, 9.43], [8.977, 5.172, 14.726], [2.032, 4.522, 5.919], [4.47, 7.095, 11.577], [6.572, 9.482, 9.99], [0.21, 8.219, 6.125], [8.88, 2.043, 9.492], [8.786, 9.761, 6.968], [3.763, 5.357, 9.704], [6.623, 9.384, 8.392], [3.448, 2.837, 9.137], [7.683, 5.137, 8.798], [5.419, 8.417, 11.758], [4.848, 4.446, 7.52], [6.923, 8.059, 6.042], [3.56, 4.6, 5.267], [0.697, 7.008, 9.429], [5.493, 4.669, 11.74], [0.083, 6.417, 8.031], [1.78, 9.706, 9.376], [8.781, 2.547, 7.992], [6.874, 8.163, 10.94], [1.216, 7.232, 12.373], [7.562, 4.207, 14.506], [5.414, 8.965, 13.229], [0.452, 0.403, 5.864], [2.887, 5.107, 12.168], [10.4, 6.648, 6.421], [6.131, 1.59, 6.545], [1.208, 10.355, 10.745], [10.189, 9.412, 12.622], [1.228, 3.154, 5.47], [1.381, 5.685, 11.872], [7.602, 1.926, 7.104], [0.953, 1.858, 6.431], [1.119, 5.676, 10.276], [5.069, 4.354, 5.914], [6.494, 4.178, 9.483], [5.03, 9.587, 10.601], [8.249, 5.352, 10.372], [2.431, 1.623, 7.04], [10.278, 2.245, 7.485], [0.416, 0.319, 12.113], [8.291, 1.549, 10.874], [3.51, 1.493, 8.233], [5.62, 2.829, 5.593], [5.017, 1.381, 7.699], [9.217, 5.51, 13.147], [7.036, 4.302, 11.074], [8.871, 6.285, 5.935], [4.226, 5.545, 11.228], [10.097, 7.803, 10.382], [7.275, 6.494, 6.276], [9.147, 7.076, 12.803], [10.27, 7.94, 11.999], [2.263, 4.556, 7.531], [8.531, 4.134, 7.86], [7.446, 0.2, 10.612], [10.399, 9.663, 6.797], [6.222, 5.468, 5.521], [3.064, 0.186, 9.042], [7.835, 4.688, 12.734], [7.186, 9.444, 6.857], [7.521, 3.901, 21.953], [4.046, 10.225, 25.721], [4.007, 9.188, 21.811], [0.35, 5.521, 20.246], [9.282, 2.578, 23.719], [7.542, 7.785, 25.675], [7.548, 10.228, 25.723], [5.793, 3.826, 25.303], [5.774, 2.702, 21.509], [7.544, 1.167, 24.198], [9.053, 1.495, 19.91], [7.552, 6.698, 22.15], [4.043, 2.532, 25.67], [7.433, 0.145, 20.013], [4.048, 6.412, 24.197], [9.295, 0.048, 23.909], [0.387, 6.494, 22.084], [4.042, 4.975, 25.729], [2.192, 7.267, 16.116], [2.288, 2.572, 23.718], [0.548, 4.972, 25.733], [9.29, 7.826, 23.718], [5.797, 0.049, 23.906], [0.835, 3.728, 20.963], [7.892, 2.695, 14.798], [7.504, 1.401, 22.018], [2.296, 2.401, 21.566], [7.759, 9.19, 21.438], [4.118, 1.438, 22.077], [5.797, 9.077, 25.295], [5.791, 2.575, 23.715], [4.248, 5.53, 20.229], [7.543, 4.977, 25.733], [9.263, 2.637, 21.501], [3.822, 3.819, 21.203], [0.538, 2.53, 25.674], [9.292, 3.827, 25.308], [5.774, 8.18, 21.586], [5.796, 5.296, 23.913], [5.863, 1.518, 19.87], [7.545, 6.415, 24.203], [4.167, 6.66, 21.997], [4.102, 0.068, 17.835], [2.299, 9.074, 25.296], [0.549, 6.409, 24.201], [9.378, 8.026, 21.688], [2.329, 4.106, 16.127], [2.304, 7.821, 23.711], [7.537, 2.534, 25.676], [4.052, 7.783, 25.669], [9.296, 5.3, 23.921], [2.374, 8.044, 21.446], [4.045, 1.163, 24.196], [2.254, 5.715, 17.221], [9.176, 6.837, 20.033], [0.481, 1.498, 22.119], [0.552, 8.996, 21.407], [0.553, 7.78, 25.668], [9.104, 4.248, 19.991], [2.296, 5.294, 23.911], [9.296, 9.078, 25.301], [2.692, 8.901, 19.649], [0.55, 5.464, 18.216], [0.546, 10.221, 25.726], [7.533, 5.386, 20.623], [3.942, 10.45, 19.757], [2.271, 6.299, 20.237], [2.293, 0.046, 23.907], [0.544, 1.162, 24.2], [2.294, 3.826, 25.303], [2.49, 1.444, 19.842], [5.798, 7.824, 23.711], [2.741, 9.792, 15.658], [3.965, 5.557, 18.225], [4.123, 3.334, 14.372], [3.817, 1.257, 11.622], [7.611, 2.799, 17.856], [4.332, 6.76, 14.505], [5.944, 6.763, 20.096], [0.59, 2.709, 18.288], [0.296, 2.887, 14.692], [4.286, 2.787, 17.911], [8.034, 9.956, 18.3], [5.728, 9.432, 19.978], [5.97, 4.236, 19.958], [5.615, 8.181, 17.717], [7.682, 10.493, 14.013], [6.242, 4.859, 15.039], [0.388, 10.063, 19.004], [9.261, 7.33, 17.256]]}, "structure_after_r2SCAN": {"cell_angstrom": [10.5, 10.5, 31.0], "elements": "O O O O O O Si O O O O Si O Si O O O O O O Si Si O O O Si O O Si Si O O Si O O O Si Si O O O Si O Si O Si O O O O O Si Si Si O O Si Si O Si O Si O Si O O O Si O O O Si O O O Hf O O O Hf Hf Hf O O O Hf Hf O O O O O O O O O O O Hf O O Hf O Hf O Hf O O Hf Hf O O Hf O O Hf Hf Hf O O O O O Hf Hf Hf O O O O O O Hf O O O Hf Hf O O Hf Hf O O Rb O Rb Rb Rb Rb O Rb Rb Rb O O O Rb Rb O Rb Rb", "tags": "100011010110110101000100011010111101001101001011100110001101101100100010121122221211212212122221111112212112212121122112222121111212211211122212111111111111111111", "positions_angstrom": [[0.104, 4.832, 12.581], [0.661, 9.747, 8.243], [6.392, 0.08, 5.978], [7.056, 6.276, 7.868], [9.582, 1.254, 11.815], [7.306, 2.684, 11.429], [3.548, 4.322, 8.49], [1.388, 0.903, 13.155], [1.014, 5.761, 5.62], [1.986, 8.062, 9.416], [8.903, 5.115, 14.668], [2.032, 4.522, 5.919], [4.454, 7.082, 11.538], [6.569, 9.481, 9.999], [0.21, 8.219, 6.125], [8.876, 2.045, 9.483], [8.786, 9.761, 6.968], [3.746, 5.372, 9.681], [6.623, 9.384, 8.392], [3.448, 2.837, 9.137], [7.683, 5.137, 8.798], [5.38, 8.422, 11.744], [4.848, 4.446, 7.52], [6.923, 8.059, 6.042], [3.56, 4.6, 5.267], [0.7, 7.006, 9.436], [5.45, 4.629, 11.692], [0.083, 6.417, 8.031], [1.781, 9.707, 9.386], [8.781, 2.547, 7.992], [6.852, 8.165, 10.953], [1.188, 7.19, 12.359], [7.312, 4.466, 14.485], [5.255, 9.008, 13.193], [0.452, 0.403, 5.864], [2.859, 5.09, 12.143], [10.4, 6.648, 6.421], [6.131, 1.59, 6.545], [1.2, 10.343, 10.74], [10.177, 9.382, 12.588], [1.228, 3.154, 5.47], [1.342, 5.642, 11.856], [7.602, 1.926, 7.104], [0.953, 1.858, 6.431], [1.111, 5.657, 10.253], [5.069, 4.354, 5.914], [6.491, 4.177, 9.462], [5.017, 9.583, 10.561], [8.242, 5.359, 10.347], [2.431, 1.623, 7.04], [10.278, 2.245, 7.485], [0.39, 0.291, 12.118], [8.292, 1.538, 10.878], [3.51, 1.493, 8.233], [5.62, 2.829, 5.593], [5.017, 1.381, 7.699], [9.168, 5.471, 13.103], [7.015, 4.295, 11.068], [8.871, 6.285, 5.935], [4.201, 5.532, 11.217], [10.091, 7.789, 10.366], [7.275, 6.494, 6.276], [9.127, 7.038, 12.779], [10.237, 7.913, 11.994], [2.263, 4.556, 7.531], [8.531, 4.134, 7.86], [7.458, 0.196, 10.559], [10.399, 9.663, 6.797], [6.222, 5.468, 5.521], [3.064, 0.186, 9.042], [7.746, 4.734, 12.674], [7.186, 9.444, 6.857], [7.305, 3.085, 21.694], [3.843, 9.387, 25.381], [3.79, 8.341, 21.402], [0.114, 4.665, 19.926], [9.08, 1.741, 23.38], [7.339, 6.947, 25.336], [7.345, 9.39, 25.384], [5.59, 2.988, 24.964], [5.564, 1.862, 21.204], [7.342, 0.33, 23.859], [8.81, 0.728, 19.56], [7.343, 5.928, 21.834], [3.841, 1.694, 25.331], [7.213, -0.633, 19.667], [3.846, 5.575, 23.858], [9.092, -0.789, 23.57], [0.282, 5.681, 21.713], [3.84, 4.138, 25.389], [1.904, 6.554, 16.078], [2.086, 1.734, 23.379], [0.346, 4.134, 25.394], [9.087, 6.988, 23.378], [5.594, -0.788, 23.567], [0.696, 2.872, 20.561], [7.228, 2.932, 14.87], [7.292, 0.571, 21.654], [2.099, 1.532, 21.22], [7.626, 8.395, 21.048], [3.924, 0.573, 21.714], [5.595, 8.24, 24.956], [5.588, 1.738, 23.376], [4.082, 4.668, 19.897], [7.34, 4.139, 25.393], [9.056, 1.799, 21.199], [3.618, 2.947, 20.825], [0.336, 1.692, 25.334], [9.089, 2.989, 24.968], [5.593, 7.35, 21.261], [5.594, 4.459, 23.574], [5.648, 0.695, 19.531], [7.342, 5.578, 23.864], [3.899, 5.82, 21.625], [4.108, -0.798, 17.492], [2.096, 8.236, 24.956], [0.346, 5.572, 23.861], [9.188, 7.212, 21.371], [2.059, 3.412, 16.185], [2.102, 6.984, 23.372], [7.335, 1.696, 25.336], [3.849, 6.945, 25.329], [9.094, 4.462, 23.581], [2.17, 7.181, 21.072], [3.842, 0.326, 23.856], [2.026, 5.05, 17.256], [8.945, 5.993, 19.751], [0.27, 0.654, 21.747], [0.377, 8.165, 21.11], [0.351, 6.943, 25.328], [8.902, 3.412, 19.763], [2.094, 4.456, 23.571], [9.093, 8.241, 24.961], [2.456, 8.087, 19.256], [0.169, 4.659, 17.924], [0.344, 9.383, 25.387], [7.338, 4.562, 20.381], [3.783, 9.581, 19.432], [2.071, 5.428, 19.652], [2.09, -0.792, 23.568], [0.341, 0.324, 23.861], [2.092, 2.988, 24.964], [2.321, 0.585, 19.462], [5.595, 6.987, 23.372], [1.97, 9.202, 16.064], [3.932, 4.75, 17.897], [4.163, 3.581, 14.596], [3.854, 1.162, 11.878], [7.431, 2.298, 17.709], [3.886, 6.986, 14.362], [5.762, 5.918, 19.813], [0.384, 1.933, 17.934], [-0.042, 2.711, 14.616], [4.019, 1.959, 17.681], [7.795, 9.276, 17.884], [5.572, 8.577, 19.642], [5.8, 3.395, 19.668], [5.457, 7.104, 17.418], [6.31, 10.032, 15.716], [6.184, 5.491, 14.888], [0.14, 9.395, 18.921], [9.177, 6.774, 17.033]]}, "run_times": ["melt and quench of 2 cells with the learned potential PET-MAD, 64 runs (162 atoms): 3,650 to 7,437 s each on 4 vCPUs (AMD EPYC).", "r²SCAN relaxation, 106 runs (162 atoms): 187 to 972 s each on 16 vCPUs (AMD EPYC, Intel Xeon).", "HSE06 single point, 4 runs (162 atoms): 448 to 1,031 s each on 16 vCPUs (AMD EPYC, Intel Xeon).", "r²SCAN relaxation (162 atoms): 435 s on 16 vCPUs (AMD EPYC)."]}